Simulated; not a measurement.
{"material": "amorphous Ta₄₀Zr₄₀Ge₂₀ oxide", "family": "optical oxide films and glasses", "design": {"base": "Zr", "second": "Ta", "second_percent": 40, "third": "Ge", "third_percent": 20, "fourth": null, "fourth_percent": 0}, "nominal_atomic_percent": {"Ge": 6.25, "O": 68.75, "Ta": 12.5, "Zr": 12.5}, "method": "The learned potential PET-MAD-S 1.6 cooled 6 melts of about 96 atoms (starting temperature 3900 to 4500 K) at 85 to 98 K/ps, with its pressure corrected to DFT's, to 45% of their starting temperature, and then to 300 K in a few ps. r²SCAN+rVV10 then relaxed each glass's atoms and volume at 0 K. Springs kept the hot anions from pairing. So fast a quench leaves more disorder than a real glass has, and the composition may really crystallise or unmix. VASP then calculated the cells in r²SCAN+rVV10 at one k-point, without spin. A learned potential proposes how the ions follow a strain or a field, and directions in which it slides are pinned. That can leave one cell's modulus a fifth too high. The moduli are Voigt's averages, an upper bound. Neighbours are counted within 1.32 times the cation's usual distance to its three nearest anions, and their means are over the cations. The mean bond length averages each kind of bond's median. The formation energy is from the elements' crystals and molecules, with no correction. The electrons' responses are plain r²SCAN's. The spectrum is of independent electrons on a finer mesh, with the empty bands raised by HSE06's shift. Tauc's line is fitted where α is 30,000 to 200,000 per cm, and no gap is given where it ends well below the cells' lowest transitions. The index is at 633 nm, from ε∞ in a finite field, with that spectrum's dispersion.", "check_against_measurements": {"summary": "Against measurements on dense films and bulk glasses of oxides and oxynitrides, this method's mean error, and its root-mean-square error in a change, were: density 1% low and 5% (45 cases); Young's modulus 18% low and 21% (29 cases); index 1% high and 3% (34 cases); dielectric constant κ 3% low and 37% (76 cases); Tauc gap 13% low and 23% (31 cases, and 1 with no value). Over amorphous materials of all sorts, they were 1% high and 2% for 50 bond lengths, and 1% high and 13% for 53 coordination numbers. No formation energy or thermal conductivity was compared.", "properties": {"density": {"bar": "met", "least_change_taken_as_resolved": "12%"}, "Young's modulus": {"bar": "missed, with an error in a change of 21% (23% among films), against a bar of 11% and 64% for predicting no change", "least_change_taken_as_resolved": "26%"}, "refractive index": {"bar": "missed, with an error in a change of 4.1% among films, against a bar of 3.5% and 19% for predicting no change", "least_change_taken_as_resolved": "7%"}, "dielectric constant κ": {"bar": "missed, with an error in a change of 37% (45% among films), against a bar of 15% and 90% for predicting no change", "least_change_taken_as_resolved": "57%"}, "Tauc gap": {"bar": "missed, with an error in a change of 23%, against a bar of 9% and 39% for predicting no change", "least_change_taken_as_resolved": "26%"}, "mean bond length": {"bar": "missed, with an error in a change of 2.7% among films, against a bar of 2% and 22% for predicting no change", "least_change_taken_as_resolved": "4%"}, "mean coordination number": {"bar": "missed, with an error in a change of 13% (15% among films), against a bar of 10% and 69% for predicting no change", "least_change_taken_as_resolved": "17%"}}}, "known_limit": "In the comparison with measurements, five of nine films with much La or Zr had a calculated κ of 1.6 to 1.8 times the measured one, though two of LaLuO₃ had a third too little. So a rise in κ that comes from adding either may not be real.", "density_g_per_cm3": {"mean": 6.28, "standard_error": 0.083, "cells": 6}, "youngs_modulus_gpa": {"mean": 100.03, "standard_error": 3.832, "cells": 6}, "refractive_index": {"mean": 2.059, "standard_error": 0.011, "cells": 4}, "static_dielectric_constant": {"mean": 16.792, "standard_error": 0.463, "cells": 4}, "tauc_gap_ev": {"mean": 4.946, "standard_error": 0.032, "cells": 4}, "mean_coordination": {"mean": 5.783, "standard_error": 0.057, "cells": 6}, "mean_bond_length_angstrom": {"mean": 2.016, "standard_error": 0.006, "cells": 6}, "formation_energy_ev_per_atom": {"mean": -3.015, "standard_error": 0.004, "cells": 6}, "neighbours": {"Ge": {"O": {"number": 4.194, "median_distance_angstrom": 1.763}}, "O": {"Ge": {"number": 0.381, "median_distance_angstrom": 1.763}, "Ta": {"number": 1.073, "median_distance_angstrom": 1.98}, "Zr": {"number": 1.174, "median_distance_angstrom": 2.131}}, "Ta": {"O": {"number": 5.903, "median_distance_angstrom": 1.98}}, "Zr": {"O": {"number": 6.458, "median_distance_angstrom": 2.131}}}, "spectrum": {"note": "Near and below the gap it includes the defect states that so fast a quench leaves.", "photon_energy_ev": [3.9, 4.4, 4.9, 5.4, 5.9, 6.4, 6.9, 7.4, 7.9], "epsilon_2": [0.0, 0.0, 0.033, 0.453, 1.832, 3.653, 4.921, 5.266, 5.154]}, "notes_on_the_results": {"remarks": ["HSE06's highest filled and lowest empty levels at Γ, which may be a defect's, lie 4.75, 4.81, 4.89, 4.76 eV apart in the cells. It puts the six levels on each side of the gap 1.10 eV further apart, on average, than r²SCAN does.", "Tauc's line is fitted to the cells' mean r²SCAN spectrum of independent electrons, raised by that much, where α is 30,000 to 200,000 cm⁻¹. α first reaches 10,000 cm⁻¹ at 5.10 eV and 100,000 cm⁻¹ at 5.65 eV.", "The cells' own indices are 2.037, 2.083, 2.043, 2.072, and those cells' mean density is 6.185 g/cm³."]}, "run_times": ["melt and quench on the learned potential PET-MAD-S 1.6, 6 runs (96 atoms): 7,185 to 11,052 s each on 4 vCPUs (AMD EPYC).", "r²SCAN+rVV10 relaxation in VASP, 6 runs (96 atoms): 787 to 2,056 s each on 16 vCPUs (AMD EPYC, Intel Xeon).", "r²SCAN response to a field in VASP, 4 runs (96 atoms): 1,198 to 2,795 s each on 16 vCPUs (AMD EPYC, Intel Xeon).", "r²SCAN+rVV10 force constants in VASP, 4 runs (96 atoms): 597 to 1,099 s each on 16 vCPUs (AMD EPYC, Intel Xeon).", "r²SCAN+rVV10 elastic constants in VASP, 6 runs (96 atoms): 1,312 to 2,563 s each on 16 vCPUs (AMD EPYC, Intel Xeon).", "HSE06 levels in VASP, 4 runs (96 atoms): 140 to 295 s each on 16 vCPUs (AMD EPYC).", "r²SCAN optical spectrum in VASP, 4 runs (96 atoms): 374 to 1,160 s each on 16 vCPUs (AMD EPYC, Intel Xeon)."]}